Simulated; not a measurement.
{"formula": "HgIn2Se4", "space_group": "I-4", "property": "relaxed structure and ground state", "method": {"name": "PBE0", "program": "dft", "in_general": "The crystal is relaxed with density functional theory in a plane-wave PAW code, using PBE0, a hybrid functional with a quarter of exact exchange, with spin. DFT starts from a learned potential's guess (PET-MAD or PET-OMat) where that lies near the starting structure, and from the starting structure too where the guess goes far. A few collinear magnetic orders are tried wherever a moment survives, and the relaxation keeps the starting symmetry unless such an order lowers it. All this is at 0 K, for perfectly ordered crystals, without zero-point energy, spin–orbit coupling, a Hubbard U or long-range dispersion forces. Here r²SCAN relaxes each crystal first and searches its magnetic orders. PBE0 then relaxes it again on a coarser k-mesh, and its energy is corrected to the usual mesh by the change that r²SCAN shows between the two. In HSE06, where we tested it, that leaves an error of about 2 meV per atom in an insulator, and up to 20 in a metal. Where both functionals give a crystal no moments and a gap of over 0.15 eV, and r²SCAN shows that the coarser mesh displaces its structure, that is corrected in the same way."}, "values": {"volume_Å3_per_atom": 29.47, "density_g_per_cm3": 6.01, "formation_energy_eV_per_atom": -0.598, "band_gap_eV": 2.09, "least_direct_gap_eV": 2.09, "magnetic_order": "none"}, "structure": {"cell": {"a": 5.948, "c": 11.663}, "sites": [["Hg", "2a", 0, 0, 0], ["In", "2b", 0, 0, 0.5], ["In", "2c", 0, 0.5, 0.25], ["Se", "8g", 0.228, 0.2607, 0.6362]], "relaxed_in": "PBE0", "starting_structure": "a measured one from the Crystallography Open Database", "before_relaxation": {"space_group": "I-4", "cell": {"a": 5.764, "c": 11.8}, "sites": [["Hg", "2a", 0, 0, 0], ["In", "2b", 0, 0, 0.5], ["In", "2c", 0, 0.5, 0.25], ["Se", "8g", 0.23, 0.27, 0.637]]}}, "measured": ["Measured at an unlisted temperature: a = 5.764 Å and c = 11.800 Å (Hahn et al., Zeitschrift für anorganische und allgemeine Chemie 279, 241, 1955; COD 1537377). The relaxed volume is 5.2% larger. In the measured cell, the relaxed fractional coordinates put every atom within 0.06 Å of its measured place."], "notes_on_the_results": {"notes": ["Relaxed HgIn₂Se₄: space group I-4, 7 atoms in the primitive cell, 29.47 Å³ per atom, 6.01 g/cm³", "Neighbours: Hg has 4 Se at 2.68 Å [HgSe₄ tetrahedron]. In1 has 4 Se at 2.60 Å [InSe₄ tetrahedron, angles 105 to 112°]. In2 has 4 Se at 2.60 Å [InSe₄ tetrahedron, angles 105 to 119°]. Se has 2 In at 2.60 Å and 1 Hg at 2.68 Å.", "Formation energy: −0.598 eV per atom, from bcc Hg (space group Im-3m; PBE0 puts this form 18 meV per atom lower than α-Hg), tetragonal In (space group I4/mmm) and trigonal Se (space group P3_121).", "Magnetism: no moments.", "r²SCAN had relaxed the crystal to 29.42 Å³ per atom.", "Band gap (PBE0): 2.09 eV, direct, at Γ. On this structure r²SCAN's gap is 1.08 eV, and direct."]}, "run_times": {"this_calculation": ["r²SCAN single point, 4 runs (7 atoms): from 6 s (32 k-points) to 19 s (4×4×4 k-mesh, spin-polarised) on 4 vCPUs (Intel Xeon), summing to 54 s.", "r²SCAN relaxation (7 atoms, 4×4×4 k-mesh, 3 steps): 12 s on 4 vCPUs (Intel Xeon).", "PBE0 relaxation (7 atoms, 32 k-points, 4 steps): 25 s on 16 vCPUs (AMD EPYC).", "r²SCAN single point with band energies, 2 runs (7 atoms, 4×4×4 k-mesh): 15 s (bands at 3 k-points) and 42 s (bands at 62 k-points) on 4 vCPUs (Intel Xeon).", "PBE0 single point with band energies (7 atoms, 75 k-points, bands at 1 k-point): 50 s on 16 vCPUs (Intel Xeon).", "Together these used 28 vCPU-minutes."]}}